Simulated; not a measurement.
{"formula": "Sc5Zn2Sb", "space_group": "I4/mcm", "property": "optical response and colour of a metal", "method": {"name": "r²SCAN", "program": "dft", "known_error": "In our tests on 21 metals, its reflectance near 633 nm missed the measured one by 4 percentage points in the median, but by 19 to 28 in copper, TiN and AuAl₂, and in an earlier test by 38 in VN."}, "notes": ["The spectrum is that of independent particles, without local fields or spin–orbit coupling. The free electrons' damping isn't calculated, but taken as 0.1 eV. The transitions between bands are smeared by 0.1 eV, and their lifetimes, which would smooth peaks and dips, are left out.", "A reflectance is a flat surface's at normal incidence, and the colour is that of its mirror reflection in daylight. They and ε are means over polarisations. The film is free-standing and has that mean ε, and the sunlight is AM1.5G. The sphere is far smaller than the wavelength, and a value for a range is a mean over photon energy. The dip is the lowest clear local minimum from 390 to 750 nm, and its place is only rough.", "The lowest plasmon is taken as the first energy at which ε₁ rises through zero with an ε₂ under 2, or under 5 if that zero is sharp. The strongest peak of energy loss can lie far higher. Over 8 eV ε₁ often grazes zero, so the plasmon can be many eV wide, and another zero could have counted. Its energy hasn't been tested against measurement."], "values": {"unscreened_plasma_energy_of_free_electrons_eV": 1.81, "least_unscreened_plasma_energy_over_polarisations_eV": 1.65, "polarisation_of_plasmon_and_onset": "along c", "lowest_plasmon_eV": 14.32, "interband_onset_eV": null, "reflectance_percent": {"450 nm": 40, "550 nm": 42, "633 nm": 51, "650 nm": 53}, "permittivity_at_633_nm": {"ε1": -4.0, "ε2": 11}, "dip_in_reflectance": {"wavelength_nm": 410, "reflectance_percent": 34}, "interband_ε2": {"0.5 eV": 64, "0.75 eV": 47, "1 eV": 45, "1.25 eV": 27, "1.5 eV": 19, "2 eV": 11, "3 eV": 8.0, "5 eV": 7.4}, "plasmonic_quality_−ε1/ε2_at_633_nm": 0.35, "colour_CIELAB": {"L*": 72, "a*": 4, "b*": 5, "C*": 6}, "sunlight_absorbed_by_an_opaque_piece_percent": 46, "daylight_through_a_10_nm_film_percent": 40, "width_of_hyperbolic_range_eV": 0.0, "absorption_of_a_small_sphere_in_water_um2_per_um3": {"400 to 700 nm": 22, "700 to 1350 nm": 6.5}, "mean_interband_ε2_from_800_to_2500_nm": 40}, "structure": {"cell": {"a": 7.499, "c": 12.048}, "sites": [["Sc", "4c", 0, 0, 0], ["Sc", "16l", 0.1556, 0.6556, 0.1449], ["Zn", "8h", 0.3644, 0.8644, 0], ["Sb", "4a", 0, 0, 0.25]], "relaxed_in": "r²SCAN", "starting_structure": "a calculated one from the Alexandria database"}, "ground_state": {"method": "r²SCAN", "program": "dft", "energy_above_hull_meV_per_atom": 15, "magnetic_order": "none"}, "notes_on_the_results": {"notes": ["The free electrons' plasma energy is 1.81 eV (1.7 across c and 2.1 along c). The plasmon is given for light polarised along c, where the crystal conducts best. That polarisation's ε₁ first rises through zero at 0.23 eV, but with an ε₂ of 126 that is too damped to count as a plasmon. The lowest zero that is sharp, or has little loss, is the plasmon at 14.32 eV.", "For light polarised along c, the ε₂ of the transitions between bands is already over 1 at 0.3 eV, the lowest energy that is looked at, so no onset is given. A clear window, in which it stays under 1 just above the plasmon, is looked for only where the plasmon lies under 5 eV.", "At 633 nm, by axis, ε is −1.0 + 9.5i across c and −10 + 15i along c. Depending on the polarisation, it reflects 44% across c and 65% along c, a contrast of 21 points.", "The absorption of a small sphere of it in water has no strong, clear peak between 0.5 and 5 eV, but rises to 56 μm² per μm³ by 5 eV. The sphere's plasmon needs ε₁ near −3.5 and a small ε₂.", "From 2.02 eV to 2.96 eV, ε₁ is negative for one polarisation and positive for another, and that is the widest of several such stretches. But to count as hyperbolic it has to be larger in size than ε₂ in both, and no such range is 0.05 eV wide. Within that stretch it comes nearest at 2.60 eV, where ε is 2.7 + 9.7i across c and −3.2 + 9.1i along c."]}, "run_times": {"this_property": ["r²SCAN single point with independent-particle optics (16 atoms, 200 k-points, 100-point k-mesh for the optics, 242 bands, k·p interpolation between the k-points): 2.3 min on 4 vCPUs (Intel Xeon)."]}}